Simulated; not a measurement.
{"material": "amorphous Si₃₆Ge₂₄Te₄₀", "nominal_atomic_percent": {"Ge": 24.0, "Si": 36.0, "Te": 40.0}, "how_its_cells_were_made": "A learned potential (a NEP) cooled 6 melts of about 100 atoms (starting temperature 1200 K) at 0.7 K/ps, under 0.3 GPa, and another, PET-MAD, annealed them. VASP, in r²SCAN+rVV10 without spin, then relaxed each glass's atoms and volume at 0 K. The melts were cooled under a load, which was chosen to bring six trial glasses near their measured densities. So fast a quench leaves more disorder than a real glass has, and the composition may really crystallise or unmix.", "cell": "Number 2 of 6. One cell's values scatter about the glass's.", "atoms_in_the_cell": {"Ge": 24, "Si": 36, "Te": 40}, "structure": {"method": "A learned potential's quench, last relaxed in r²SCAN+rVV10 by our DFT code.", "cubic_cell_side_angstrom": 14.257, "positions_angstrom": {"Ge": [[5.63, 11.59, 12.95], [0.39, 9.18, 7.28], [7.86, 12.08, 1.96], [5.38, 14.03, 9.65], [0.51, 13.89, 5.96], [10.98, 0.88, 2.09], [8.61, 4.96, 10.27], [5.44, 11.62, 10.53], [7.26, 1.94, 5.61], [7.0, 9.64, 2.19], [11.01, 0.49, 8.96], [1.36, 11.19, 1.3], [0.65, 5.53, 3.51], [5.83, 12.91, 7.3], [0.08, 8.0, 3.52], [4.74, 9.4, 13.45], [2.55, 2.16, 12.63], [12.4, 5.74, 7.56], [10.52, 0.55, 4.59], [4.61, 2.31, 8.72], [2.58, 3.89, 0.13], [12.34, 4.45, 3.45], [2.92, 8.03, 10.48], [11.73, 12.93, 1.26]], "Si": [[3.55, 4.49, 9.11], [2.53, 8.84, 12.67], [13.32, 10.61, 12.43], [1.01, 9.66, 5.02], [5.53, 5.93, 12.44], [5.85, 5.32, 5.86], [7.57, 8.38, 10.73], [1.99, 12.49, 13.59], [6.57, 8.0, 12.84], [6.79, 8.68, 4.43], [11.14, 3.65, 0.14], [6.14, 7.43, 9.1], [3.24, 10.39, 4.78], [14.24, 11.06, 8.69], [1.98, 11.42, 9.86], [4.51, 6.25, 10.35], [3.12, 5.77, 3.54], [10.25, 3.17, 10.38], [4.34, 3.75, 3.14], [1.35, 7.46, 8.73], [1.4, 10.85, 12.08], [6.92, 10.74, 7.58], [3.44, 10.87, 2.49], [4.2, 13.16, 13.97], [4.68, 8.72, 5.59], [3.7, 7.07, 1.64], [4.75, 9.16, 1.55], [13.4, 13.05, 7.77], [5.26, 3.14, 5.18], [4.52, 5.33, 0.24], [3.86, 10.02, 9.56], [1.83, 7.63, 0.31], [5.2, 9.19, 7.82], [2.44, 5.84, 7.45], [0.25, 9.03, 1.31], [3.86, 6.54, 5.67]], "Te": [[9.39, 0.85, 10.98], [12.32, 10.22, 10.15], [6.18, 3.86, 1.41], [11.94, 12.68, 12.94], [2.49, 2.31, 2.23], [0.51, 5.49, 14.23], [12.1, 8.52, 6.98], [10.94, 5.76, 1.53], [7.32, 13.64, 5.28], [13.63, 11.66, 4.69], [2.63, 13.84, 9.78], [10.43, 11.24, 2.64], [13.04, 1.45, 5.01], [9.33, 1.91, 0.25], [0.68, 0.41, 13.44], [9.33, 3.0, 4.47], [12.03, 3.98, 12.03], [13.43, 0.21, 9.85], [3.34, 2.09, 6.35], [4.55, 13.14, 2.25], [11.12, 2.99, 8.02], [9.82, 7.24, 10.84], [11.82, 7.86, 4.27], [8.15, 7.87, 0.55], [7.28, 6.25, 3.99], [4.92, 1.04, 12.88], [0.03, 13.2, 2.36], [8.12, 11.95, 13.51], [1.61, 3.58, 10.54], [8.55, 9.81, 5.91], [0.42, 4.83, 6.24], [7.08, 3.96, 12.07], [3.37, 12.37, 6.3], [12.56, 8.73, 13.95], [13.7, 6.29, 9.84], [10.88, 12.71, 7.32], [13.02, 2.58, 1.52], [7.66, 5.8, 7.79], [7.98, 10.82, 9.95], [7.23, 2.34, 8.19]]}}, "density": {"method": "The volume that VASP's r²SCAN+rVV10 gave after the learned potential's quench.", "known_error": "It was about 4% under the measured density in 32 chalcogenide glasses and films.", "g_per_cm3": 4.5}, "thermal_conductivity": {"method": "Calculated by the harmonic theory of Allen and Feldman, in r²SCAN+rVV10 without spin, by our plane-wave PAW DFT code. That relaxed the cell's atoms again at its volume, to 0.003 eV/Å, and found its force constants by perturbation theory, at 300 eV and Γ. They were interpolated to 4×4×4 wavevectors. The long-ranged forces of the Born charges are left out in this cell, where the filled and empty levels at that k-point, which may be a defect's, lie within 0.5 eV, and the levels there are smeared by 0.05 eV. A mode's diffusivity sums its couplings to the others by the heat flux, and we gave that sum's delta function a Gaussian's standard deviation of 0.5 meV, which is four spacings of the lower half of the modes. The modes have Bose–Einstein statistics, and the structure is frozen at every temperature. Anharmonicity, the long free paths of sound waves, any electrons' heat and a film's interfaces are left out.", "known_error": "It usually reads low, and it failed its check on changes. For about 35 chalcogenide glasses and films at room temperature, it gave a median of about 0.75 of the measured value, and 0.6 to 1.15 for eight in ten. Most bulk selenides read about 0.7, as did Ge₂Sb₂Te₅, the best-measured film, while one laboratory's films and two Te-rich glasses mostly read high. It followed the changes among bulk Ge–Ga–Se glasses, but among like tellurides it did worse than assuming none. Other temperatures are unchecked, and many such glasses soften or crystallise below 600 K.", "at_300_k_w_per_m_k": 0.162, "along_x_y_and_z_at_300_k_w_per_m_k": [0.111, 0.156, 0.218], "by_temperature_w_per_m_k": {"100 K": 0.139, "150 K": 0.151, "200 K": 0.157, "250 K": 0.16, "300 K": 0.162, "400 K": 0.164, "500 K": 0.165, "600 K": 0.165}}, "run_times": ["r²SCAN+rVV10 relaxation, perturbation theory and Allen–Feldman sums in our DFT code (100 atoms): 730 s on 16 vCPUs (AMD EPYC)."]}